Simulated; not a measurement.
{"formula": "MgPt4Ga2Al", "space_group": "R-3m", "property": "electric field gradients and quadrupole couplings", "method": {"name": "r²SCAN", "program": "dft", "known_error": "These runs use's own PAW data, which differ from the ground state's."}, "notes": ["The gradients are for atoms at rest. Vzz is the tensor's principal value of largest size. A coupling is the size of eQVzz/h, for the isotope's tabulated quadrupole moment Q (Stone, IAEA, INDC(NDS)-0833, 2021). A site's number counts its element's sites in the structure's order.", "Spin–orbit coupling is left out, which can move the gradients at and beside Pt. In our tests it moved some heavy elements' by next to nothing, and Bi's in Bi₂Se₃ by over half."], "caution": "Some of these results are doubtful; see the notes after them.", "values": {"sites": {"Mg": {"Vzz_1e21_V_per_m2": -0.06, "asymmetry": 0.0, "isotope": "25Mg", "quadrupole_coupling_size_MHz": 0.28, "highest_NQR_line_MHz": 0.084}, "Pt1": {"Vzz_1e21_V_per_m2": 3.84, "asymmetry": 0.0, "Vzz_axis": "along c (along its bonds to Ga and Mg)"}, "Pt2": {"Vzz_1e21_V_per_m2": 6.26, "asymmetry": 0.0, "Vzz_axis": "along c (towards a neighbouring Al)"}, "Ga": {"Vzz_1e21_V_per_m2": 7.52, "asymmetry": 0.0, "isotope": "69Ga", "quadrupole_coupling_size_MHz": 31.1, "highest_NQR_line_MHz": 15.5}, "Al": {"Vzz_1e21_V_per_m2": -1.52, "asymmetry": 0.0, "isotope": "27Al", "quadrupole_coupling_size_MHz": 5.39, "highest_NQR_line_MHz": 1.62}}}, "structure": {"cell": {"a": 4.336, "c": 22.243}, "sites": [["Mg", "3a", 0, 0, 0], ["Pt", "6c", 0, 0, 0.1312], ["Pt", "6c", 0, 0, 0.3903], ["Ga", "6c", 0, 0, 0.2583], ["Al", "3b", 0, 0, 0.5]], "relaxed_in": "r²SCAN", "starting_structure": "a calculated one from the Alexandria database"}, "ground_state": {"method": "r²SCAN", "program": "dft", "energy_above_hull_meV_per_atom": 83, "magnetic_order": "none"}, "notes_on_the_results": {"notes": ["By Löwdin's projections in the DFT code, Pt1's d orbitals hold 9.09 electrons, and dxy + dx²−y² − (dxz + dyz)/2 − dz² is −0.03, with z along the axis of Vzz; Pt2's d orbitals hold 9.17 electrons, and dxy + dx²−y² − (dxz + dyz)/2 − dz² is −0.06, with z along the axis of Vzz. These counts move charge from anions to cations, so they compare only between sites with like neighbours, and to about 0.03 electron. A positive imbalance makes Vzz more positive, but uneven p orbitals, which aren't counted, often outweigh it.", "The gradient at Pt1 and Pt2 is what is left of large parts that cancel.", "At Mg, Ga and Al, a coarser mesh of k-points may change the gradient by up to a quarter, or by 0.04 × 10²¹ V/m² where it is small.", "We haven't compared a gradient at Pt1 and Pt2 with measurement, so the known error doesn't cover it."]}, "run_times": {"this_property": ["r²SCAN single point with electric field gradients (8 atoms, 4,000 k-points): 2.2 min on 4 vCPUs (Intel Xeon).", "r²SCAN single point with electric field gradients on a coarser k-mesh as a check (8 atoms, 1,728 k-points): 61 s on 4 vCPUs (Intel Xeon).", "r²SCAN single point (8 atoms, 864 k-points): 37 s on 4 vCPUs (Intel Xeon).", "Together these used 15 vCPU-minutes."]}}